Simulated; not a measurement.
{"formula": "Cu2CdSnTe2S2", "space_group": "Fmm2", "property": "point defect", "of": {"defect": "S vacancy"}, "method": {"name": "r²SCAN+rVV10 supercell at one k-point, searched from several starting structures in PBEsol, corrected for its size, and set against HSE06's band edges", "program": "VASP 6.6.1, with our DFT code for the band edges and the permittivity, and pydefect 0.10.1 for the correction", "known_error": "Seven anion vacancies' levels were 0.6 eV from measured ones on average; formation energies were 0.5 eV off for Schottky and Frenkel pairs, nearly all in halides, and a like calculation of neutral oxygen vacancies was 0.8 eV off; those tests had no host whose gap r²SCAN closes."}, "notes": ["The remaining notes are on the crystal's structure and ground state.", "r²SCAN+rVV10 puts Cu's and Ag's filled d levels too high, so such a compound's gap is typically 0.6 to 1.1 eV too narrow, and can close."], "caution": "Some of these results are doubtful; see the notes after them.", "structure": {"cell": {"a": 8.31, "b": 8.333, "c": 11.581}, "sites": [["Cu", "8b", 0.25, 0.25, 0], ["Cd", "4a", 0, 0, 0.2059], ["Sn", "4a", 0, 0, 0.7189], ["Te", "8c", 0, 0.247, 0.3694], ["S", "8d", 0.2372, 0, 0.5879]], "relaxed_in": "r²SCAN+rVV10", "starting_structure": "a calculated one from the Open Quantum Materials Database"}, "values": {"host_band_gap_eV": 0.56, "stable_charges": [0], "further_charges_may_be_stable": true, "transition_levels": [], "formation_energy_with_fermi_level_at_valence_band_top_eV": {"0": 1.15}, "formation_energy_with_fermi_level_in_mid_gap_eV": 1.15, "growth_for_these_energies": {"favours_the_defect": "most", "chemical_potentials_from_elements_at_0_K_eV": {"S": -0.79}, "in_equilibrium_with": ["the phases into which the crystal would decompose, in its place", "elemental Cu", "solid SnTe from the Materials Project", "solid Cu₃SnS₄ from Alexandria", "solid Cu₅Sn₂Te₇ from the Materials Project"]}, "opposite_growth": {"chemical_potentials_from_elements_at_0_K_eV": {"S": -0.64}, "in_equilibrium_with": ["the phases into which the crystal would decompose, in its place", "solid SnTe from the Materials Project", "solid Cu₃SnS₄ from Alexandria", "solid Cu₅Sn₂Te₇ from the Materials Project", "solid Sn₄Te₅ (structure by analogy)"], "adds_to_formation_energy_eV": 0.15}}, "ground_state": {"method": "r²SCAN+rVV10", "program": "our DFT code", "energy_above_hull_meV_per_atom": 58, "magnetic_order": "none"}, "notes_on_the_results": {"notes": ["Charges from +2 to 0 were calculated, in a supercell of 48 atoms whose images lie 11.0 Å apart. There, at one mean-value k-point, away from Γ, VASP relaxed six defect structures with PBEsol, and then, with r²SCAN+rVV10, the best at each charge that the defect held. A relaxation stops, often at its first step in the second functional, once it is predicted to gain under 4 meV more in the first or 8 meV in the second, and that gain is counted. One that runs out of steps may have up to 50 meV left. The size correction (after Kumagai and Oba) uses a static permittivity of 12.0 to 13.9 by axis, from our DFT code's perturbation theory with r²SCAN. That functional gives this crystal a direct gap of only 0.06 eV, so the permittivity is a rough one, from a coarse k-mesh that avoids the points of high symmetry.", "Aligned by the mean electrostatic potential, HSE06's valence-band top lies 0.43 eV below r²SCAN+rVV10's, and its conduction-band bottom 0.09 eV above r²SCAN+rVV10's, whose gap is 0.04 eV with the supercell's settings. Since its bands meet or nearly do, r²SCAN+rVV10's edges needn't be the same states as HSE06's, so whatever rests on them is rough. Spin–orbit coupling is left out, and may narrow that gap by up to a few tenths of an eV. Unless it is said below, a deep level stays put while those edges move, so its depth changes by that edge's shift.", "The defect is neutral at every Fermi level, with no level in the gap.", "At a charge of 0, its 2 nearest Cu (at first 2.32 Å away) move about 0.85 Å outwards, its nearest Sn (at first 2.49 Å away) moves about 0.6 Å inwards, and its nearest Cd (at first 2.58 Å away) moves about 0.8 Å outwards.", "These energies put the crystal 58 meV per atom above its competing phases of other formulas, so it is taken as level with them, which narrows the chemical potentials' range or fixes them.", "No run was made at a negative charge, since the search stops where PBEsol shows no level of the defect's own for more electrons, so such a state isn't ruled out.", "No growth is in equilibrium with so unstable a crystal. Its own atoms' chemical potentials are on average 0.06 eV higher than those that are used, and one element's may be many times that, which would shift the formation energies, but not the levels."]}, "run_times": {"this_property": ["Our DFT code, r²SCAN single point, 2 runs (8 atoms): 5 s (4×4×4 k-mesh) and 51 s (432 k-points) on 4 vCPUs.", "Our DFT code, r²SCAN single point with band energies, 4 runs (8 atoms): from 8 s (5×5×5 k-mesh, bands at 4 k-points) to 50 s (245 k-points, bands at 183 k-points) on 4 vCPUs, summing to 96 s.", "Our DFT code, HSE06 single point with band energies, 2 runs (8 atoms, 75 k-points): 56 s (bands at 4 k-points) and 86 s (bands at 2 k-points) on 16 vCPUs.", "Our DFT code, HSE06 single point (8 atoms, 75 k-points): 65 s on 16 vCPUs (Intel Xeon).", "Our DFT code, r²SCAN DFPT permittivity and Born charges with their ground state (8 atoms, 45 k-points): 9.7 min on 4 vCPUs (Intel Xeon Platinum 8488C).", "Our DFT code, r²SCAN DFPT Γ-point phonons with their ground state (8 atoms, 45 k-points): 7.8 min on 16 vCPUs (AMD EPYC).", "pydefect, finite-size charge corrections, 3 runs: 2 to 3 s each on 4 vCPUs, summing to 8 s.", "Its runs, timed or not, include those on the perfect crystal, and any on an element, but not those behind its hull of competing phases."]}}